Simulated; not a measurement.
{"formula": "Ba2RuIrGa6", "space_group": "Fm-3m", "property": "Mössbauer parameters", "of": {"nucleus": "193Ir"}, "method": {"name": "r²SCAN", "program": "dft", "known_error": "In our tests its isomer shifts missed 7 measured ones by 0.12 mm/s on average, of a range of 2.5, but none was in an alloy."}, "notes": ["The parameters are for atoms at rest. They are calculated with harder PAW data than usual. Velocities are for the γ ray of 73 keV.", "The isomer shift is against Ir metal, from the density at the nucleus by a straight line that is fitted to the measured shifts of 7 sites. So few sites make the known error itself unsure, and five of them are complex ions, which we calculated in salts of our own choice.", "The line was fitted to shifts from −2.26 to +0.26 mm/s, so one outside that range may be further off.", "The values leave out spin–orbit coupling."], "values": {"sites": {"Ir": {"isomer_shift_mm_per_s": 0.28, "quadrupole_splitting_mm_per_s": 0}}}, "structure": {"cell": {"a": 9.675}, "sites": [["Ba", "8c", 0.25, 0.25, 0.25], ["Ru", "4a", 0, 0, 0], ["Ir", "4b", 0.5, 0.5, 0.5], ["Ga", "24e", 0.2486, 0, 0]], "relaxed_in": "r²SCAN", "starting_structure": "a calculated one from the Alexandria database"}, "ground_state": {"method": "r²SCAN", "program": "dft", "energy_above_hull_meV_per_atom": 16, "magnetic_order": "none"}, "notes_on_the_results": {"notes": ["By Löwdin's projections, Ir's d orbitals hold 8.05 electrons. These counts move charge from anions to cations, so they compare only between sites with like neighbours, and to about 0.03 electron."]}, "run_times": {"this_property": ["r²SCAN single point with electric field gradients (10 atoms, 12×12×12 k-mesh, 800 eV cutoff): 23 s on 16 vCPUs (AMD EPYC).", "r²SCAN single point with electric field gradients (10 atoms, 1,024 k-points, 800 eV cutoff): 69 s on 4 vCPUs (AMD EPYC).", "r²SCAN single point (10 atoms, 432 k-points): 16 s on 4 vCPUs (AMD EPYC).", "Together these used 12 vCPU-minutes."]}}